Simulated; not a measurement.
{"formula": "Ti2MoSi2", "space_group": "P4/mbm", "property": "optical response and colour of a metal", "method": {"name": "r²SCAN", "program": "dft", "known_error": "In our tests on 21 metals, its reflectance near 633 nm missed the measured one by 4 percentage points in the median, but by 19 to 28 in copper, TiN and AuAl₂, and in an earlier test by 38 in VN."}, "notes": ["The spectrum is that of independent particles, without local fields or spin–orbit coupling. The free electrons' damping isn't calculated, but taken as 0.1 eV. The transitions between bands are smeared by 0.1 eV, and their lifetimes, which would smooth peaks and dips, are left out.", "A reflectance is a flat surface's at normal incidence, and the colour is that of its mirror reflection in daylight. They and ε are means over polarisations. The film is free-standing and has that mean ε, and the sunlight is AM1.5G. The sphere is far smaller than the wavelength, and a value for a range is a mean over photon energy. The dip is the lowest clear local minimum from 390 to 750 nm, and its place is only rough.", "The lowest plasmon is taken as the first energy at which ε₁ rises through zero with an ε₂ under 2, or under 5 if that zero is sharp. The strongest peak of energy loss can lie far higher. Over 8 eV ε₁ often grazes zero, so the plasmon can be many eV wide, and another zero could have counted. Its energy hasn't been tested against measurement."], "values": {"unscreened_plasma_energy_of_free_electrons_eV": 2.67, "polarisation_of_plasmon_and_onset": "none, as they are those of the mean ε", "lowest_plasmon_eV": 19.85, "interband_onset_eV": null, "reflectance_percent": {"450 nm": 55, "550 nm": 52, "633 nm": 50, "650 nm": 50}, "permittivity_at_633_nm": {"ε1": 6.4, "ε2": 21}, "dip_in_reflectance": {"wavelength_nm": 660, "reflectance_percent": 50}, "interband_ε2": {"0.5 eV": 70, "0.75 eV": 48, "1 eV": 41, "1.25 eV": 31, "1.5 eV": 24, "2 eV": 21, "3 eV": 18, "5 eV": 10}, "colour_CIELAB": {"L*": 77, "a*": 0, "b*": -2, "C*": 2}, "sunlight_absorbed_by_an_opaque_piece_percent": 44, "daylight_through_a_10_nm_film_percent": 20, "width_of_hyperbolic_range_eV": 0.0, "absorption_of_a_small_sphere_in_water_um2_per_um3": {"400 to 700 nm": 11, "700 to 1350 nm": 5.0}, "mean_interband_ε2_from_800_to_2500_nm": 41}, "structure": {"cell": {"a": 6.514, "c": 3.474}, "sites": [["Ti", "4g", 0.1722, 0.6722, 0], ["Mo", "2b", 0, 0, 0.5], ["Si", "4h", 0.3716, 0.8716, 0.5]], "relaxed_in": "r²SCAN", "starting_structure": "a calculated one from the Alexandria database"}, "ground_state": {"method": "r²SCAN", "program": "dft", "energy_above_hull_meV_per_atom": 0, "magnetic_order": "none"}, "notes_on_the_results": {"notes": ["The free electrons' plasma energy is 2.67 eV (2.6 across c and 2.7 along c). The mean ε₁ first rises through zero at 0.33 eV, but with an ε₂ of 97 that is too damped to count as a plasmon. The lowest zero that is sharp, or has little loss, is the plasmon at 19.85 eV.", "Up to 8 eV, the mean ε₂ of the transitions between bands has a local peak of 11 at 5.8 eV. It is already over 1 at 0.3 eV, the lowest energy that is looked at, so no onset is given. A clear window, in which it stays under 1 just above the plasmon, is looked for only where the plasmon lies under 5 eV.", "At 633 nm, by axis, ε is 5.4 + 26i across c and 8.3 + 12i along c. Depending on the polarisation, it reflects 55% across c and 40% along c, a contrast of 15 points.", "The absorption of a small sphere of it in water has no strong, clear peak between 0.5 and 5 eV, but rises to 49 μm² per μm³ by 5 eV. The sphere's plasmon needs ε₁ near −3.5 and a small ε₂.", "From 3.46 eV to 4.49 eV, ε₁ is negative for one polarisation and positive for another, and that is the widest of several such stretches. But to count as hyperbolic it has to be larger in size than ε₂ in both, and no such range is 0.05 eV wide. Within that stretch it comes nearest at 3.68 eV, where ε is −1.9 + 13i across c and 1.8 + 13i along c."]}, "run_times": {"this_property": ["r²SCAN single point with independent-particle optics (10 atoms, 400 k-points, 76 empty bands, k·p interpolation between the k-points): 12 min on 4 vCPUs (AMD EPYC)."]}}